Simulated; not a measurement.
{"formula": "Ba6Pd2I3Br", "space_group": "C2/m", "property": "relaxed structure and formation energy", "method": {"name": "r²SCAN+rVV10", "program": "dft"}, "notes": ["A learned potential took the relaxation's first steps, and DFT finished it. No distortion of lower symmetry was looked for, except any that an order of spins or orbitals brings, so the crystal may be unstable against one.", "In our tests the cohesive energies of 22 transition metals missed by 0.4 eV per atom on average, and a compound carries its elements' errors in proportion.", "The states at the Fermi level are averaged over about 0.1 eV.", "A label such as Ba1 counts that element's sites, in the structure's order.", "The formation energy is relative to bcc Ba, fcc Pd (ferromagnetic in r²SCAN+rVV10, unlike the real metal; the moments lower that metal by about 10 meV per Pd atom), solid I₂ and solid Br₂.", "Our list of phases has no other structure of this formula, so none was compared.", "Without a U, r²SCAN+rVV10 can turn an insulating oxide or halide with moments into a metal."], "structure": {"cell": {"a": 8.103, "b": 13.993, "c": 8.901, "beta": 107.59}, "sites": [["Ba", "4i", 0.2145, 0, 0.2074], ["Ba", "8j", 0.2467, 0.3225, 0.2108], ["Pd", "4g", 0, 0.1676, 0], ["I", "2c", 0, 0, 0.5], ["I", "4h", 0, 0.3414, 0.5], ["Br", "2b", 0, 0.5, 0]], "relaxed_in": "r²SCAN+rVV10", "before_relaxation": {"source": "a calculated one from the Alexandria database", "space_group": "C2/m", "cell": {"a": 8.261, "b": 14.292, "c": 9.109, "beta": 107.59}, "sites": [["Ba", "4i", 0.2119, 0, 0.2066], ["Ba", "8j", 0.2474, 0.3211, 0.2089], ["Pd", "4g", 0, 0.1673, 0], ["I", "2c", 0, 0, 0.5], ["I", "4h", 0, 0.341, 0.5], ["Br", "2b", 0, 0.5, 0]]}}, "values": {"formation_energy_eV_per_atom": -1.325, "energy_above_hull_meV_per_atom": 14, "cohesive_energy_eV_per_atom": 3.67, "band_gap_eV": 0.0, "states_at_fermi_level_per_eV_per_atom": 0.52, "unenhanced_sommerfeld_coefficient_mJ_per_K2_per_mol_of_atoms": 1.21, "density_g_per_cm3": 5.17, "volume_Å3_per_atom": 40.09, "magnetic_order": "antiferromagnetic", "kind_of_order_is_decided_in_this_method": true, "net_moment_μB_per_formula_unit": 0.0, "formation_energy_with_spin_orbit_eV_per_atom": -1.316, "band_gap_with_spin_orbit_eV": 0.0, "states_at_fermi_level_with_spin_orbit_per_eV_per_atom": 0.51, "dimensions_of_bonding": 3, "is_polar": false, "nearest_neighbours_Å": {"Ba–Pd": 3.15, "Ba–Br": 3.37, "Ba–I": 3.54}, "neighbours": {"Ba1": "2 Pd at 3.16 Å, 1 Br at 3.37 Å and 3 I (1 at 3.54 and 2 at 3.66 Å)", "Ba2": "2 Pd at 3.15 and 3.18 Å, 1 Br at 3.38 Å and 3 I (1 at 3.59 and 2 at 3.72 Å)", "Pd": "6 Ba (2 at 3.15, 2 at 3.16 and 2 at 3.18 Å) [octahedron, angles 84 to 93°]", "I1": "6 Ba (2 at 3.54 and 4 at 3.72 Å) [IBa₆ octahedron, angles 77 to 103°]", "I2": "6 Ba (2 at 3.59, 2 at 3.66 and 2 at 3.72 Å) [IBa₆ octahedron, angles 77 to 105°]", "Br": "6 Ba (2 at 3.37 and 4 at 3.38 Å) [BrBa₆ octahedron, angles 85 to 95°]"}, "lowest_mixture_of_other_formulas": [{"formula": "Ba2PdI", "space_group": "R-3m", "share_of_atoms": 0.667, "formation_energy_eV_per_atom": -1.119, "structure_is_from": "OQMD"}, {"formula": "BaIBr", "space_group": "Pnma", "share_of_atoms": 0.25, "formation_energy_eV_per_atom": -2.372, "structure_is_from": "the Materials Project"}, {"formula": "Ba", "share_of_atoms": 0.083}], "energy_above_that_mixture_meV_per_atom": 14}, "notes_on_the_results": {"notes": ["The values with spin–orbit coupling rest on a further run, with no atom moved and the spins started along c. All the others leave it out. The coupling's change in the states at the Fermi level is only rough, above all near a band's edge, since its tetrahedra aren't corrected for the bands' curvature.", "The hull is built from a list of measured and predicted phases of these elements, in the same method. Most of those were relaxed by a learned potential and then loosely by DFT, which in a few left the potential's cell as it was. Unlike the crystal, the competing phases and elements weren't searched for opposed orders of spins that no one atom holds, which could lower some of them.", "Through its 3 I and 1 Br, each Ba shares edges with 5 Ba, and corners with 10 Ba (Ba–I/Br–Ba 77 to 180°). That count leaves out Pd.", "Each spin is spread over several atoms or lies between them. The spin density's absolute value adds up to 2.09 μB per formula unit, and the moments within atomic spheres, without their signs, to 0.41. The state that counts as parallel spins has a net moment of 1.95 μB per formula unit. DFT often gives a metal weak moments that the real one lacks, so this one's may not be real."], "on_the_method": {"known_error": "On compounds with a large volume per atom in our tests, it missed measured formation enthalpies by 0.06 eV per atom and volumes by 1.7% on average. Its competing phases and elements may have used any of our builds. Put on one zero, their energies agreed within 0.13 meV per atom in nine of ten, but about one magnetic run in fifty ended in another state."}}, "run_times": {"relaxation_and_ground_state": ["The learned potential PET-MAD, first guess at the structure, which DFT may not use (12 atoms): 15 s on 4 vCPUs (AMD EPYC).", "r²SCAN+rVV10 single point (12 atoms, 3×3×3 k-mesh, spin-polarised): 24 s on 4 vCPUs (Intel Xeon).", "r²SCAN+rVV10 single point, 9 runs (light settings): from 11 s (12 atoms, 80 k-points, spin-polarised) to 38 s (12 atoms, 84 k-points, spin-polarised) on 16 vCPUs (Intel Xeon), summing to 3.7 min.", "r²SCAN+rVV10 relaxation, 4 runs (12 atoms): from 28 s (192 k-points, 2 steps) to 58 s (100 k-points, spin-polarised, 5 steps) on 16 vCPUs (Intel Xeon), summing to 2.6 min.", "r²SCAN+rVV10 single point, 23 runs (spin-polarised, light settings): from 28 s (12 atoms, 42 k-points) to 6.3 min (24 atoms, 18 k-points) on 4 vCPUs (Intel Xeon), summing to 53 min.", "r²SCAN+rVV10 single point, 6 runs (24 atoms, spin-polarised): from 50 s (96 k-points) to 4.8 min (240 k-points) on 16 vCPUs (Intel Xeon), summing to 17 min.", "r²SCAN+rVV10 relaxation (24 atoms, 96 k-points, spin-polarised, 3 steps): 2.4 min on 16 vCPUs (Intel Xeon).", "r²SCAN+rVV10 single point with band energies (24 atoms, 96 k-points, bands at 93 k-points, spin-polarised): 3.8 min on 16 vCPUs (Intel Xeon).", "r²SCAN+rVV10 single point with density of states (24 atoms, 30 k-points, 240-point k-mesh for the density of states, spin-polarised): 95 s on 16 vCPUs (Intel Xeon).", "r²SCAN+rVV10+SOC single point with density of states (24 atoms, 30 k-points, 240-point k-mesh for the density of states): 55 min on 16 vCPUs (Intel Xeon).", "Together these used 27 vCPU-hours."]}}